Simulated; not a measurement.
{"formula": "Ba2GeO4", "space_group": "Pnma", "property": "refractive index and optical absorption", "method": {"name": "r²SCAN by independent particles, moved to HSE06's gap, without excitons, local fields, phonons or spin–orbit coupling", "program": "dft", "known_error": "In our tests on 54 crystals with direct gaps over 1.2 eV, it missed the refractive index measured below the gap by 3% on average, while Abbe numbers were about a quarter too high, and absorption near the edge was often only half the measured."}, "notes": ["The remaining notes are on the crystal's structure and ground state.", "The gap in r²SCAN is typically 20 to 30% too narrow, by our tests."], "caution": "The crystal's structure or ground state is in some doubt; see the notes after the results.", "structure": {"cell": {"a": 12.64, "b": 7.823, "c": 5.587}, "sites": [["Ba", "4a", 0, 0, 0], ["Ba", "4c", 0.2154, 0.25, 0.4849], ["Ge", "4c", 0.3997, 0.25, 0.9343], ["O", "4c", 0.0299, 0.25, 0.6899], ["O", "4c", 0.4065, 0.25, 0.2483], ["O", "8d", 0.1647, 0.5687, 0.311]], "relaxed_in": "r²SCAN", "starting_structure": "a calculated one from the Materials Project"}, "values": {"refractive_index_at_long_wavelengths": 1.73, "electronic_permittivity": 3.0, "refractive_index_at_589_nm": 1.76, "refractive_index_at_589_nm_by_polarisation": {"along a": 1.75, "along b": 1.76, "along c": 1.76}, "birefringence_at_long_wavelengths": 0.007, "birefringence_at_589_nm": 0.006, "abbe_number": 43, "onset_of_direct_absorption_at_1_per_μm_eV": 5.09, "onset_above_band_gap_eV": 0.54, "onset_of_direct_absorption_at_10_per_μm_eV": 5.77, "direct_absorption_at_589_nm_per_μm": 0, "efficiency_of_an_ideal_solar_cell_0.5_μm_thick_by_direct_absorption_percent": 0.0}, "measured": ["Measured: refractive index 1.83 (orthorhombic, at 589 nm, least principal value).", "Measured: refractive index 1.87 (orthorhombic, at 589 nm, greatest principal value)."], "ground_state": {"method": "r²SCAN", "program": "dft", "energy_above_hull_meV_per_atom": 72, "magnetic_order": "none"}, "notes_on_the_results": {"notes": ["Every transition is moved up by 1.05 eV, which makes the least direct gap 4.55 eV, as in HSE06. That is also its band gap.", "The transition across r²SCAN's least direct gap, at Γ, is weak: its Kane energy 2|p|²/m is 0.14 eV, as a mean over polarisations (0.00 along a, 0.41 along b and 0.00 along c). The first transition at that point whose mean Kane energy is 1 eV or more lies 0.55 eV higher.", "Direct absorption that is under 1 per μm, but can still matter in a thick piece, begins at the least direct gap of 4.55 eV.", "Some polarisation reaches 1 per μm at 4.93 eV, and at 5.17 eV all of them do, a spread of 0.24 eV. By axis, it is first reached at 5.11 eV along a, 4.93 eV along b and 5.17 eV along c.", "Up to 12 eV, the mean ε₂, smoothed by 0.1 eV, has peaks of 0.73 at 6.0 eV, 3.8 at 8.1 eV and 3.0 at 10.1 eV.", "The onsets share the error of HSE06's gap. In our tests on crystals other than halides to which it gave 4 to 6 eV, HSE06 missed 14 measured band gaps by 0.4 eV on average, nearly always too narrow, and 28 edges of absorption by as much, either way.", "The remaining notes are on the crystal's structure and ground state.", "The crystal lies 72 meV per atom above another structure of this formula, one from the Materials Project in space group P2_1/c."]}, "run_times": {"this_property": ["HSE06 single point with band energies (28 atoms, 18 k-points, bands at 6 k-points): 41 s on 16 vCPUs (AMD EPYC).", "r²SCAN single point with independent-particle optics (28 atoms, 36 k-points, 18-point k-mesh for the optics, 263 bands, k·p interpolation between the k-points): 2.1 min on 4 vCPUs (AMD EPYC).", "r²SCAN single point with independent-particle optics (28 atoms, 36 k-points, 1 k-point for the optics, 97 empty bands): 57 s on 4 vCPUs (AMD EPYC).", "Together these used 23 vCPU-minutes."]}}